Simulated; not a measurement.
{"formula": "LaYGe2", "space_group": "Amm2", "property": "electric field gradients and quadrupole couplings", "method": {"name": "r²SCAN", "program": "dft", "known_error": "In our tests on 74 crystals, none a known magnet or with a U, 83 quadrupole couplings lay typically 10% from the measured ones, but small ones can be far off, and in four salts with nearly degenerate d orbitals Fe's Mössbauer splittings were mostly 1.6 to 3 times too large."}, "notes": ["The gradients are for atoms at rest. Vzz is the tensor's principal value of largest size. A coupling is the size of eQVzz/h, for the isotope's tabulated quadrupole moment Q (Stone, IAEA, INDC(NDS)-0833, 2021). A site's number counts its element's sites in the structure's order.", "The gradients are those of the magnetic state, whose order, uneven filling of the orbitals or slight distortion can give a site a gradient or an asymmetry that the structure's symmetry forbids. Where it makes a site's atoms differ, the largest is given. An NQR line leaves out the hyperfine field of that order, which would split it."], "caution": "Some of these results are doubtful; see the notes after them.", "values": {"sites": {"La": {"Vzz_1e21_V_per_m2": -4.63, "asymmetry": 0.6, "Vzz_axis": "along a", "isotope": "139La", "quadrupole_coupling_size_MHz": 23.0, "highest_NQR_line_MHz": 4.75}, "Y": {"Vzz_1e21_V_per_m2": 2.13, "asymmetry": 0.02}, "Ge1": {"Vzz_1e21_V_per_m2": -9.6, "asymmetry": 0.3, "isotope": "73Ge", "quadrupole_coupling_size_MHz": 45.5, "highest_NQR_line_MHz": 7.53}, "Ge2": {"Vzz_1e21_V_per_m2": -11.1, "asymmetry": 0.21, "isotope": "73Ge", "quadrupole_coupling_size_MHz": 52.6, "highest_NQR_line_MHz": 8.73}}}, "structure": {"cell": {"a": 4.057, "b": 4.448, "c": 11.098}, "sites": [["La", "2a", 0, 0, 0], ["Y", "2b", 0.5, 0, 0.2757], ["Ge", "2a", 0, 0, 0.7243], ["Ge", "2b", 0.5, 0, 0.5636]], "relaxed_in": "r²SCAN", "starting_structure": "a calculated one from the Alexandria database"}, "ground_state": {"method": "r²SCAN", "program": "dft", "energy_above_hull_meV_per_atom": 50, "magnetic_order": "ferromagnetic", "kind_of_order_is_decided_in_this_method": false}, "notes_on_the_results": {"notes": ["At Y, Ge1 and Ge2, a coarser mesh of k-points may change the gradient by up to a quarter, or by 0.04 × 10²¹ V/m² where it is small.", "The remaining notes are on the crystal's structure and ground state.", "The magnetic order is undecided, since a rougher run with opposed spins, which are slight within the atomic spheres, ended near or below parallel spins and wasn't followed up. DFT often gives a metal weak moments that the real one lacks, so this one's may not be real."]}, "run_times": {"this_property": ["r²SCAN single point with electric field gradients, 2 runs (4 atoms, spin-polarised): 2.1 min (3,960 k-points) and 3.7 min (10,164 k-points) on 16 vCPUs (AMD EPYC)."]}}